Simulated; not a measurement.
{"formula": "Zn2Mo3O8", "space_group": "P6_3mc", "property": "the band gap in the modified Becke–Johnson potential, a semilocal stand-in for a hybrid", "method": {"name": "the mBJ potential, starting from the crystal as relaxed in r²SCAN+U (U = 2.7 eV on Mo)", "program": "VASP 6.6.1", "run_in": "mBJ", "in_general": "Tran and Blaha's potential (2009) is made for gaps. It is self-consistent on the ground state's structure and magnetic order, without spin–orbit coupling. In our tests against measured gaps, it erred by 0.2 eV without bias for 29 common s–p semiconductors, where r²SCAN was 0.55 too low. mBJ averaged 0.7 too low for wide-gap insulators, 0.4 for empty d shells and 1.3 for copper(I). Open d shells can be far off. VASP gives the potential and its levels, and our own scripts find the band edges.", "caveats": ["The authors of mBJ fitted its two parameters to the measured band gaps of 23 solids, and this crystal may have been among them."]}, "values": {"band_gap_in_mBJ_in_eV": 2.16, "excess_of_the_least_direct_gap_over_the_band_gap_in_mBJ_in_eV": 0}, "structure": {"cell": {"a": 5.773, "c": 9.91}, "sites": [["Zn", "2b", "1/3", "2/3", 0], ["Zn", "2b", "1/3", "2/3", 0.4318], ["Mo", "6c", 0.1454, 0.8546, 0.6982], ["O", "2a", 0, 0, 0.0554], ["O", "2b", "1/3", "2/3", 0.8039], ["O", "6c", 0.1669, 0.8331, 0.3146], ["O", "6c", 0.4882, 0.5118, 0.5831]], "relaxed_in": "r²SCAN+U (U = 2.7 eV on Mo)", "starting_structure": "a measured one from the Crystallography Open Database"}, "notes_on_the_results": {"notes": ["Band gap in mBJ, by VASP, on the structure that r²SCAN+U gave: 2.16 eV, direct, at M.", "The potential's strength c, which follows from the cell's mean of |∇ρ|/ρ, is 1.42. Becke and Johnson's own potential has c = 1.", "Band gap in r²SCAN+U itself, by our DFT code in the ground state: 2.40 eV, direct, at M."]}, "run_times": {"this_calculation": ["VASP, mBJ ground state and band-edge search (26 atoms, 48 k-points): 8.6 min on 16 vCPUs (AMD EPYC)."]}}